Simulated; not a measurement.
{"formula": "CH3O3PSn", "space_group": "P2_1/c", "property": "electronic permittivity and Born charges", "method": {"name": "HSE06 perturbation theory, with the ions held, on the structure from r²SCAN+rVV10", "program": "dft", "known_error": "In our tests of HSE06 on 19 crystals without moments, the electronic permittivity was typically 2% from the measured one, and at worst 35% too low, but no tested crystal was molecular or hydrogen-bonded."}, "notes": ["The indices and the reflectance, at normal incidence, hold well below the gap and above the vibrations, and the polarisability is by Clausius and Mossotti's relation. A single permittivity is a mean over directions, and the single index and the reflectance follow from the mean electronic permittivity. The principal indices are listed lowest first, and the birefringence is their spread.", "Tensors have x along a and y in the plane of a and b, and a Born tensor is that of the atom at its site's listed position, with a row for each direction of the field. An element's sites are numbered in the structure's order.", "The structure's stability wasn't tested in HSE06.", "The values leave out spin–orbit coupling.", "The remaining notes are on the crystal's structure and ground state.", "The gap in r²SCAN+rVV10 is typically 20 to 30% too narrow, by our tests."], "caution": "Some of these results are doubtful; see the notes after them.", "structure": {"cell": {"a": 4.56, "b": 15.077, "c": 6.539, "beta": 100.24}, "sites": [["Sn", "4e", 0.0681, 0.1617, 0.2743], ["H", "4e", 0.2978, 0.5372, 0.6154], ["H", "4e", 0.366, 0.0276, 0.7013], ["H", "4e", 0.3891, 0.1047, 0.9106], ["C", "4e", 0.4882, 0.5738, 0.6996], ["P", "4e", 0.3633, 0.6581, 0.8548], ["O", "4e", 0.151, 0.7176, 0.7063], ["O", "4e", 0.2125, 0.6123, 0.0179], ["O", "4e", 0.3613, 0.212, 0.5409]], "relaxed_in": "r²SCAN+rVV10", "starting_structure": "a measured one from the Crystallography Open Database"}, "values": {"electronic_permittivity": 2.97, "refractive_index": 1.72, "principal_refractive_indices": [1.684, 1.741, 1.744], "birefringence": 0.061, "reflectance_below_the_gap": 0.071, "electronic_polarisability_Å3_per_formula_unit": 10.5, "electronic_permittivity_tensor": [[3.04, 0, 0], [0, 2.83, 0], [0, 0, 3.03]], "born_charges_e": [{"site": "Sn", "mean": 2.66, "tensor": [[2.83, 0.09, -0.24], [-0.05, 2.2, -0.07], [-0.23, -0.31, 2.95]]}, {"site": "H1", "mean": 0.07, "tensor": [[0.01, -0.11, -0.1], [-0.08, 0.14, -0.12], [-0.06, -0.13, 0.05]]}, {"site": "H2", "mean": 0.11, "tensor": [[0.07, -0.06, 0.02], [-0.07, 0.19, 0.02], [-0.04, 0, 0.07]]}, {"site": "H3", "mean": 0.07, "tensor": [[0.08, -0.04, 0.04], [0.02, 0.05, 0], [0.06, 0.01, 0.06]]}, {"site": "C", "mean": -0.56, "tensor": [[-0.51, 0.09, 0.08], [0.22, -0.62, -0.05], [0.1, -0.06, -0.56]]}, {"site": "P", "mean": 3.38, "tensor": [[3.89, 0.62, 0.52], [-0.3, 2.69, -0.29], [0.4, -0.27, 3.57]]}, {"site": "O1", "mean": -1.9, "tensor": [[-1.75, 0.97, -0.43], [1.02, -2.23, 0.43], [-0.57, 0.66, -1.71]]}, {"site": "O2", "mean": -1.91, "tensor": [[-2.35, -0.16, 1.16], [0.08, -1.16, -0.01], [1.13, 0.23, -2.2]]}, {"site": "O3", "mean": -1.92, "tensor": [[-2.27, 0.54, -1.05], [0.25, -1.26, -0.13], [-0.79, -0.18, -2.23]]}]}, "ground_state": {"method": "r²SCAN+rVV10", "program": "dft", "energy_above_hull_meV_per_atom": 0, "magnetic_order": "none"}, "notes_on_the_results": {"notes": ["Those differ slightly, which adds to the error of any difference between the runs, and can by itself fail a check.", "The field's k-mesh was a little too coarse. So HSE06's response is corrected by two thirds of the change that r²SCAN shows from that mesh to a converged one, since HSE06's electronic permittivity changed by about that share in our tests. Uncorrected, the mean electronic permittivity is 2.96.", "Light that passes straight through the layers has indices of 1.741 and 1.744, which differ by 0.003."]}, "run_times": {"this_property": ["HSE06 single point (36 atoms, 8 k-points): 27 s on 16 vCPUs (Intel Xeon).", "HSE06 DFPT permittivity and Born charges with their ground state (36 atoms, 8 k-points): 13 min on 16 vCPUs (Intel Xeon).", "r²SCAN DFPT permittivity and Born charges with their ground state (36 atoms, 8 k-points): 92 s on 16 vCPUs (Intel Xeon).", "r²SCAN DFPT permittivity and Born charges with their ground state (36 atoms, 20 k-points, further k-points of its own for the field's response): 17 s on 16 vCPUs (AMD EPYC).", "Together these used 4.1 vCPU-hours."]}}